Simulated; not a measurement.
{"formula": "CaSc2O4", "space_group": "Pnma", "property": "effective masses", "method": {"name": "r²SCAN without spin–orbit coupling or phonons, as the bare bands' conductivity masses, averaged over each edge's carriers at 300 K", "program": "The DFT code and BoltzTraP2 26.3.1", "known_error": "In our tests against HSE06 with spin–orbit coupling, r²SCAN's mean masses were 8% off for the electrons of 12 semiconductors and 13% off for the holes of nine, which were mostly too light."}, "notes": ["A carrier's mass is the harmonic mean over directions.", "The distance to the next band is the least at one k-point, among the states within 0.1 eV of the edge.", "The remaining notes are on the crystal's structure and ground state.", "The gap in r²SCAN is typically 20 to 30% too narrow, by our tests."], "structure": {"cell": {"a": 9.44, "b": 3.137, "c": 11.095}, "sites": [["Ca", "4c", 0.2443, 0.25, 0.1527], ["Sc", "4c", 0.0701, 0.25, 0.3876], ["Sc", "4c", 0.0802, 0.25, 0.893], ["O", "4c", 0.08, 0.25, 0.5756], ["O", "4c", 0.2923, 0.25, 0.828], ["O", "4c", 0.3765, 0.25, 0.524], ["O", "4c", 0.478, 0.25, 0.284]], "relaxed_in": "r²SCAN", "starting_structure": "a measured one from the Crystallography Open Database"}, "values": {"electron_mass_mₑ": 1.1, "electron_masses_by_direction_mₑ": {"along b": 0.65, "along c": 1.3, "along a": 2.0}, "electron_density_of_states_mass_mₑ": 1.1, "effective_density_of_conduction_states_at_300_K_per_cm3": 3e+19, "conduction_bottom_at": "Γ", "distance_to_the_next_conduction_band_eV": 0.2, "hole_mass_mₑ": 2.2, "hole_masses_by_direction_mₑ": {"along a": 1.4, "along c": 2.3, "along b": 4.7}, "hole_density_of_states_mass_mₑ": 2.8, "effective_density_of_valence_states_at_300_K_per_cm3": 1.2e+20, "valence_top_at": "Γ", "distance_to_the_next_valence_band_eV": 0.0}, "ground_state": {"method": "r²SCAN", "program": "dft", "energy_above_hull_meV_per_atom": 0, "magnetic_order": "none"}, "run_times": {"this_property": ["r²SCAN single point with band energies, 6 runs (28 atoms, 32 k-points): from 7 s (bands at 33 k-points) to 62 s (bands at 320 k-points) on 16 vCPUs, summing to 2.9 min.", "BoltzTraP2, band interpolation and Boltzmann transport (28 atoms, 11 bands, 438 irreducible k-points): 12 s on 4 vCPUs (AMD EPYC).", "Together these used 46 vCPU-minutes."]}}